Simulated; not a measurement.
{"fragment": "cyclo[CH(SiH)CHCHCHCH]", "formula": "SiC5H6", "face": "ScSi(010)", "about": "Part of a network of reactions for the thermal atomic layer deposition of ScSi on itself. The slab was cut from the crystal at rev-vdW-DF2's lattice (a = 3.975, b = 9.870, c = 3.658 Å), and is 7.6 Å thick, with its lowest 50% of atoms held and Sc and Si outermost. In rev-vdW-DF2 it had the lowest surface energy of 26 endings of 9 low-index faces that aren't polar, each in its smallest cell, at chemical potentials midway between those of the film's equilibria with its two neighbouring solids. In rev-vdW-DF2's tests of this slab with Cl, CO and an adatom, a finer k-mesh than the energies' moved an energy of adsorption by up to 0.01 eV (0.6%), a wider cell (where the site was the same) by 0.007 eV (0.3%), and more held layers by 0.02 eV (1.1%), where the percentages are of those energies' mean size. Its low work function can bring the program's warning of density in the vacuum, but 7.5 Å more vacuum moved the energies of HN(CH₃)₂, CH₃ and Br by at most 0.001 eV (0.1% of their binding).", "method": "Plane-wave PAW DFT. rev-vdW-DF2 made the structures and vibrations, from starts that learned potentials proposed, and r²SCAN+rVV10, optB88-vdW and RPBE are single points on those structures. optB88-vdW is close kin to rev-vdW-DF2, so their agreement shows little, and RPBE has no dispersion, so it binds large fragments too weakly. A star marks what is adsorbed. Each fragment is alone in its cell on a clean face, where a film that grows is crowded and rough. Energies are electronic, with no zero-point energy unless they say so. The slab is Sc32Si32, with its lowest 32 atoms held, in a cell of 1.16 nm² by 25 Å, with a dipole correction. Its k-mesh is 2×2 shifted for structures and 3×3 for energies, which are extrapolated from a Gaussian smearing of 0.2 eV. Each energy had a search for lower electronic states. rev-vdW-DF2's also tested for a magnet, and the other methods have spin only where it found one. Free molecules and solids were relaxed in rev-vdW-DF2 too, in cells and meshes of their own, and each method has one cutoff for them and the slab. Atoms count as bonded within 1.22 times the sum of their covalent radii plus 0.1 Å, and hollows of different stacking aren't told apart. Wavenumbers are with the slab held still, so by the reduced mass the stretch of a bond to one of its atoms is too low, by up to about half where that atom is much the lighter.", "search": "The learned potential PET-MAD relaxed 112 starts, which were made by docking it at random sites. It then tried 96 changes to the lowest. Another learned potential relaxed 144 more starts. DFT relaxed 5 of the proposed structures.", "known_errors": ["Against 9 binding energies of H, O and small molecules on Ru, Rh and Ir, derived from measurements, the mean absolute error was 0.33 eV (29% of the mean size) in rev-vdW-DF2, 0.49 (43%) in r²SCAN+rVV10, 0.33 (29%) in optB88-vdW and 0.29 (25%) in RPBE. In rev-vdW-DF2, all of them were too strong. RPBE's error is mostly that of NH₃ and two alkanes, which it binds too weakly or not at all. In rev-vdW-DF2, 7 differences between them of over 0.2 eV (0.61 on average) were 25% off, and 100% had the right sign. So rev-vdW-DF2 missed our pass mark (0.2 eV and 25%, with differences under 50% off and 85% right in sign). Trends between faces are barely tested. No measured case had a halogen, a precursor or a large ligand, or was on Mo or a compound.", "A random 75 early fragments were searched again, about three times as hard and from another seed. In rev-vdW-DF2 that found a state over 0.1 eV lower (3% of a mean formation energy) in 6 of them, by at most 0.8 eV. The larger ones among them had had about 50 to 65 starts on PET-MAD, where later ones have 112."], "first_starts_that_became_something_else_on_PET-MAD": {"(Cp)* + SiH*": 30, "[CH]1[CH][CH]2[SiH][CH]2[CH]1*": 22, "cyclo[C(SiH)CHCHCHCH]* + H*": 5, "[CH]1[CH][CH]2[CH]3[CH]1[SiH]23*": 1, "others": 1}, "formation_energy_eV": {"reaction": "SiH4(g) + 5 CH4(g) → cyclo[CH(SiH)CHCHCHCH]* + 9 H2(g)", "rev-vdW-DF2": 4.47, "r²SCAN+rVV10": 5.23, "optB88-vdW": 4.43, "RPBE": 6.27, "range": "1.84 eV, 36% of their mean size (0.80 eV without RPBE)", "signs": "agree"}, "in_rev-vdW-DF2": {"bonded": "Si to 2 Sc and 1 Si; H to 1 Sc; C to 1 Sc", "bonds_to_the_slab_Å": {"Si1–Si(s)": [2.39], "Si1–Sc(s)": [2.65, 2.81], "H2–Sc(s)": [2.07], "C9–Sc(s)": [2.75]}, "own_bonds_Å": {"Si1–H2": 1.61, "Si1–C3": 1.97, "C3–C5": 1.49, "C5–C7": 1.38, "C7–C9": 1.46, "C3–C11": 1.48, "C9–C11": 1.38}, "bader_charge_e": -0.87, "bader_charges_e": {"Si1": 0.7, "C3": -0.53, "C5": -0.14, "C7": -0.11, "C9": -0.13, "C11": -0.12}, "work_function_eV": {"clean": 2.93, "with_it": 3.02}, "d_band_centre_of_the_bonded_atoms_when_clean_eV": 1.38, "largest_move_of_a_slab_atom_Å": 0.12, "wavenumbers_cm-1": "61 74 109 131 166 190 226 252 399 541 570 634 683 712 803 804 837 851 881 938 970 1005 1056 1072 1086 1193 1264 1351 1422 1475 1493 2929 3068 3090 3103 3107", "poses_and_their_eV_above_it_on_the_structures_mesh": [["Si to 2 Sc and 1 Si; H to 1 Sc; C to 1 Sc", 0.0], ["Si to 2 Sc and 1 Si; H to 1 Sc; C to 1 Sc", 0.02], ["Si to 2 Sc and 1 Si; H to 1 Sc; C to 1 Sc (×3); C to 2 Sc", 0.04], ["Si to 2 Sc and 1 Si; H to 1 Sc; C to 1 Sc (×3); C to 2 Sc", 0.17]], "structure_Å": "Si1 0.00 0.00 1.69; H2 -1.42 -0.70 1.98; C3 0.97 -1.08 3.02; H4 0.56 -0.68 3.96; C5 2.44 -0.90 2.86; H6 2.96 0.04 3.02; C7 3.01 -2.12 2.58; H8 4.07 -2.32 2.46; C9 1.97 -3.14 2.57; H10 2.14 -4.21 2.41; C11 0.76 -2.54 2.84; H12 -0.20 -3.03 2.97; Si(s) 0.54 -0.69 -0.53; Sc(s) 0.31 2.05 0.03; Sc(s) -2.18 -0.69 0.05; Sc(s) 0.77 -3.35 0.10"}, "run_times": ["a search for a fragment's poses with the learned potential PET-MAD (76 atoms): 676 s on 16 vCPUs (AMD EPYC).", "relaxations with a learned potential, and not DFT (76 atoms): 16 s on one shared H100.", "rev-vdW-DF2 relaxation of a slab, 6 runs (64 to 76 atoms): 66 to 433 s each on 16 vCPUs (AMD EPYC, Intel Xeon).", "rev-vdW-DF2 single point on a slab, with a search for lower electronic states, 3 runs (64 to 76 atoms): 26 to 425 s each on 16 vCPUs (AMD EPYC, Intel Xeon).", "r²SCAN+rVV10 single point on a slab, with a search for lower electronic states, 2 runs (64 to 76 atoms): 99 to 208 s each on 16 vCPUs (AMD EPYC, Intel Xeon).", "optB88-vdW single point on a slab, with a search for lower electronic states, 2 runs (64 to 76 atoms): 34 to 113 s each on 16 vCPUs (AMD EPYC, Intel Xeon).", "RPBE single point on a slab, with a search for lower electronic states, 2 runs (64 to 76 atoms): 48 to 93 s each on 16 vCPUs (Intel Xeon).", "rev-vdW-DF2 force constants of an adsorbate by finite differences in the DFT code, 2 runs (76 atoms): 580 to 1,087 s each on 16 vCPUs (Intel Xeon)."]}